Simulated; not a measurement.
{"formula": "LaRh3GaB", "space_group": "Cmcm", "property": "plasma frequency and Fermi velocity", "method": {"name": "r²SCAN", "program": "The DFT code and BoltzTraP2 26.3.1", "known_error": "In our tests on 28 metals, its plasma frequencies missed the measured ones by 13% in the median and were mostly too high, most of all in the magnets Fe and FeSn, at 1.7 and 2.6 times the measured."}, "notes": ["BoltzTraP2 interpolated the bands from 3564 irreducible k-points. The sums over the Fermi surface are at 300 K, without spin–orbit coupling. The plasma frequency is Drude's, unscreened. All electrons are taken to have one mean free path λ, which isn't calculated. Correlations that make electrons heavier are left out."], "values": {"plasma_frequency_eV": 1.62, "rms_fermi_velocity_1e5_m_per_s": 3.37, "resistivity_times_mean_free_path_1e-16_ohm_m2": 67.5, "lowest_plasma_frequency_eV": 1.35, "highest_plasma_frequency_eV": 1.95, "resistivity_times_mean_free_path_along_best_axis_1e-16_ohm_m2": 46.7, "resistivity_times_mean_free_path_along_worst_axis_1e-16_ohm_m2": 88.7}, "structure": {"cell": {"a": 5.788, "b": 12.218, "c": 5.79}, "sites": [["La", "4c", 0, 0.2486, 0.25], ["Rh", "4c", 0, 0.6865, 0.25], ["Rh", "8e", 0.2548, 0, 0], ["Ga", "4c", 0, 0.8842, 0.25], ["B", "4c", 0, 0.5169, 0.25]], "relaxed_in": "r²SCAN", "starting_structure": "a calculated one from the Alexandria database"}, "ground_state": {"method": "r²SCAN", "program": "dft", "energy_above_hull_meV_per_atom": 72, "magnetic_order": "none"}, "notes_on_the_results": {"notes": ["The plasma frequency is 1.95 eV along c, 1.50 along a and 1.35 along b, with a root mean square of 1.62. On their own k-mesh, these sums have 0.15 states per eV and atom at the Fermi level.", "The resistivity times λ is 46.7 × 10⁻¹⁶ Ω m² along c, 84.7 along b and 88.7 along a, with a harmonic mean of 67.5."]}, "run_times": {"this_property": ["r²SCAN single point with band energies, 12 runs (12 atoms, 300 k-points): from 8 s (bands at 72 k-points) to 1.9 min (bands at 1,188 k-points) on 16 vCPUs, summing to 6.1 min.", "BoltzTraP2, band interpolation and Boltzmann transport, 4 runs (12 atoms, 4 bands): from 2 s (72 irreducible k-points) to 8 s (1,326 irreducible k-points) on 4 vCPUs (Intel Xeon), summing to 17 s.", "BoltzTraP2, band interpolation and Boltzmann transport (12 atoms, 4 bands, 3,564 irreducible k-points): 44 s on 32 vCPUs (AMD EPYC).", "Together these used 2.0 vCPU-hours."]}}